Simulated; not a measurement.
{"step": "Hf(HF)(NH)F3* → Hf(NH)F3* + HF*", "face": "HfN(100)", "about": "Part of a network of reactions for the thermal atomic layer deposition of HfN on itself. The slab was cut from the crystal at rev-vdW-DF2's lattice (a = 4.529 Å), and is 6.9 Å thick, with its lowest 50% of atoms held and Hf and N outermost. In rev-vdW-DF2 it had the lowest surface energy of 6 endings with the film's own formula, of 6 low-index faces that aren't polar, each in its smallest cell. In rev-vdW-DF2's tests of this slab with Cl, CO and an adatom, a finer k-mesh than the energies' moved an energy of adsorption by up to 0.02 eV (1.1%), a wider cell (where the site was the same) by 0.01 eV (0.6%), and more held layers by 0.07 eV (3.0%), where the percentages are of those energies' mean size. Its low work function can bring the program's warning of density in the vacuum, but 7.5 Å more vacuum moved the energies of NH₃, NH₂ and Br by at most 0.001 eV (0.1% of their binding). Vibrations are taken on a rigid slab, so by the reduced mass the stretch of a bond to one of its N, other than H's, can be a quarter or more too low.", "method": "Plane-wave PAW DFT in our DFT code. rev-vdW-DF2 made the structures and vibrations, from starts that learned potentials proposed, and r²SCAN+rVV10, optB88-vdW and RPBE are single points on those structures. optB88-vdW is close kin to rev-vdW-DF2, so their agreement shows little, and RPBE has no dispersion, so it binds large fragments too weakly. A star marks what is adsorbed. Each fragment is alone in its cell on a clean face, where a film that grows is crowded and rough. Energies are electronic, with no zero-point energy unless they say so. The slab is Hf40N40, with its lowest 40 atoms held, in a cell of 1.03 nm² by 25 Å, with a dipole correction. Its k-mesh is 2×2 shifted for structures and 3×3 for energies, which are extrapolated from a Gaussian smearing of 0.2 eV. Each energy had a search for lower electronic states. rev-vdW-DF2's also tested for a magnet, and the other methods have spin only where it found one. Wavenumbers are with the slab held still, so by the reduced mass the stretch of a bond to one of its atoms is too low, by up to about half where that atom is much the lighter. Reactants and products are each at their lowest found, and apart, from runs that aren't among those timed here. Atoms count as bonded within 1.22 times the sum of their covalent radii plus 0.1 Å, and hollows of different stacking aren't told apart.", "search": "The learned potential PET-MAD began 18 scans and 40 guesses with the bonds half made, and refined the lowest, which it also tried at 24 other places. Another learned potential climbed from 32 copies of the lowest tops. DFT tried 2 of the lowest paths, and a lower one may exist. Moves between sites and conformers are taken to be faster than the step. One calculator jumped between all these structures, which is the likely cause of any warning on its trajectory's energy.", "known_errors": ["Against 15 barriers of small molecules on Ru, Rh, Ir and NiAl, derived from measurements (three are those of functionals that match molecular beams, one of them RPBE), the mean absolute error was 0.41 eV (46% of the mean size) in rev-vdW-DF2, 0.50 (55%) in r²SCAN+rVV10, 0.35 (39%) in optB88-vdW and 0.16 (18%) in RPBE. On average rev-vdW-DF2 put the 7 from the gas 0.56 eV (77%) too low, the 5 splittings on the surface 0.29 eV (31%) too low and the 3 recombinations 0.28 eV (22%) too high. In rev-vdW-DF2, 29 differences between them of over 0.2 eV (0.87 on average) were 58% off, and 86% had the right sign. So rev-vdW-DF2 missed our pass mark (0.2 eV and 25%, with differences under 50% off and 85% right in sign). RPBE met it. Trends between faces are barely tested. No measured case had a halogen, a precursor or a large ligand, or was on Mo or a silicide.", "In all 26 whole reactions that were checked against tabulated enthalpies (of metal halides, carbonyls and RuO₄), all four methods put the way from the gaseous precursor to the film too far uphill, by a mean 1.6 to 1.9 eV a molecule (47% to 57% of the mean size). Their spread doesn't show this error, and how it's shared among the steps is unknown.", "A random 162 steps were searched again on PET-MAD alone, about three times as hard and from another seed. In rev-vdW-DF2 its top was over 0.1 eV lower (about 14% of a typical barrier) in 24, and that much higher in 11. Only 10 of the lower ones were converged saddles that lead to the products, and those were at most 0.5 eV lower.", "As a test of the program alone, VASP made r²SCAN+rVV10 single points on the same structures for 1099 steps of smaller fragments without spin. Its barriers differed from our DFT code's by a mean 0.004 eV (0.6% of their mean size), and by at most 0.03."], "outcome": "The top is a saddle that was converged on DFT's forces, with a negative curvature along its mode. DFT relaxations from its two sides gave the structures before and after it. Those could stop at 0.05 eV/Å, so either may be a shelf and no true minimum.", "top_above_the_reactants_eV": {"rev-vdW-DF2": 0.37, "r²SCAN+rVV10": 0.45, "optB88-vdW": 0.37, "RPBE": 0.21, "range": "0.24 eV, 69% of their mean size (0.08 eV without RPBE)"}, "rates": {"about": "By transition-state theory, at kT/h over the highest in free energy of the top and the two sides, with no tunnelling, diffusion or count of equivalent paths. Where two fragments meet, a constant is per site, and is to be multiplied by both coverages. The adsorbate's atoms vibrate harmonically on a rigid slab, with imaginary modes and those under 50 cm⁻¹ raised to that, which understates the entropy of what is loosely bound.", "°C": [200, 300, 400], "forward": {"rev-vdW-DF2_zero_point_change_to_the_top_eV": 0.0, "rev-vdW-DF2_prefactor_over_the_top_at_300_°C_per_s": "6.5e+12", "log10_rate_constant_per_s": {"rev-vdW-DF2": [8.8, 9.6, 10.1], "r²SCAN+rVV10": [8.0, 8.8, 9.5], "optB88-vdW": [8.8, 9.5, 10.1], "RPBE": [10.5, 10.9, 11.2], "range": [2.5, 2.1, 1.7], "range_without_RPBE": [0.8, 0.8, 0.6]}}}, "in_rev-vdW-DF2": {"apart": {"Hf(HF)(NH)F3*": "Hf to 4 Hf and 1 N; F to 1 Hf (×3); N to 1 Hf", "Hf(NH)F3*": "Hf to 4 Hf and 1 N; F to 1 Hf (×3); N to 1 Hf"}, "along_the_path": {"before": {"eV_against_the_top_on_the_structures_mesh": -0.36, "parting_Hf1–F2_Å": 2.31, "bonded": "Hf to 4 Hf and 1 N; F to 1 Hf (×3); N to 1 Hf"}, "top": {"eV_against_the_top_on_the_structures_mesh": 0.0, "parting_Hf1–F2_Å": 3.66, "bonded": "Hf to 4 Hf and 1 N; F to 1 Hf (×3); N to 1 Hf"}, "after": {"eV_against_the_top_on_the_structures_mesh": -0.49, "parting_Hf1–F2_Å": 4.53, "bonded": "Hf to 4 Hf and 1 N; F to 1 Hf (×4); N to 1 Hf"}}, "at_the_top": {"bonds_to_the_slab_Å": {"Hf1–N(s)": [2.05], "Hf1–Hf(s)": [3.06, 3.21, 3.21, 3.29], "F4–Hf(s)": [2.23], "F5–Hf(s)": [2.22], "F6–Hf(s)": [2.21], "N7–Hf(s)": [2.19]}, "own_bonds_Å": {"F2–H3": 0.95, "Hf1–F4": 2.22, "Hf1–F5": 2.08, "Hf1–F6": 2.08, "Hf1–N7": 1.95, "N7–H8": 1.02}, "bader_charge_e": -1.13, "bader_charges_e": {"Hf1": 2.35, "F2": -0.75, "H3": 0.71, "F4": -0.8, "F5": -0.77, "F6": -0.77, "N7": -1.46, "H8": 0.36}, "work_function_eV": {"clean": 2.87, "with_it": 3.76}, "d_band_centre_of_the_bonded_atoms_when_clean_eV": 1.44, "largest_move_of_a_slab_atom_Å": 0.22, "wavenumbers_cm-1": "41i 27 88 89 117 148 174 179 195 233 277 283 306 354 406 417 424 427 595 612 686 732 3453 3526", "structure_Å": "Hf1 0.00 0.00 2.12; F2 -0.19 -2.85 4.41; H3 -0.55 -2.71 3.54; F4 -1.00 -1.98 2.15; F5 -1.96 0.70 2.13; F6 1.74 -1.14 2.13; N7 0.86 1.75 2.22; H8 1.18 2.52 2.80; Hf(s) -2.17 0.95 -0.06; Hf(s) -1.11 -2.21 -0.06; Hf(s) 2.05 -1.16 -0.06; Hf(s) 1.01 2.02 0.05; N(s) -0.05 -0.09 0.07"}}, "notes": ["HF* has no energy, as it relaxed to F* + H*."], "doubts": ["Some of these results are doubtful; see the notes after them."], "notes_on_the_results": {"doubts": ["No minimum was found for HF on this face, so the barrier leaves out the products. With HF as a gas they lie 0.72 eV above the reactants in rev-vdW-DF2, and 0.35 eV above this top, so freeing it takes at least that much more."]}, "run_times": ["a search for a fragment's poses with the learned potential PET-MAD (88 atoms): 789 s on 16 vCPUs (AMD EPYC).", "a search for a step's saddles with the learned potential PET-MAD (88 atoms): 1,908 s on 16 vCPUs (Intel Xeon).", "rev-vdW-DF2 search for a saddle and its ends in our DFT code, with the learned potential PET-MAD choosing the steps, 2 runs (88 atoms): 610 to 888 s each on 16 vCPUs (AMD EPYC, Intel Xeon).", "rev-vdW-DF2 relaxation of a slab in our DFT code (80 atoms): 41 s on 16 vCPUs (AMD EPYC).", "rev-vdW-DF2 single point on a slab in our DFT code, with a search for lower electronic states, 3 runs (80 to 88 atoms): 50 to 641 s each on 16 vCPUs (AMD EPYC, Intel Xeon).", "r²SCAN+rVV10 single point on a slab in our DFT code, with a search for lower electronic states, 2 runs (80 to 88 atoms): 185 to 496 s each on 16 vCPUs (AMD EPYC, Intel Xeon).", "optB88-vdW single point on a slab in our DFT code, with a search for lower electronic states, 2 runs (80 to 88 atoms): 68 to 88 s each on 16 vCPUs (AMD EPYC).", "RPBE single point on a slab in our DFT code, with a search for lower electronic states, 2 runs (80 to 88 atoms): 60 to 81 s each on 16 vCPUs (AMD EPYC, Intel Xeon).", "searches for saddles and their ends with a learned potential, and not DFT (88 atoms): 38 s on one shared H100.", "rev-vdW-DF2 force constants of an adsorbate by finite differences in our DFT code, 2 runs (88 atoms): 411 to 1,104 s each on 16 vCPUs (AMD EPYC)."]}